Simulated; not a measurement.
{"material": "amorphous SiO₂/largely crystalline HfO₂ with an oxide layer of 50% Ga and 50% Li", "family": "dipole layers between amorphous silica and largely crystalline hafnia", "design": {"dopant": "Li", "codopant": "Ga", "share": 50}, "added_cations_1e14_per_cm2": {"Ga": 3.63, "Li": 3.63}, "method": "Learned potentials made this structure. NEP89 quenched the two films, and PET-MAD relaxed them, and then, with every mass set to 25 u, melted the middle of the stack at 5000 K, held it at 3200 K for 4.5 ps, cooled it to 1400 K in 9 ps and then to 100 K, and relaxed it. r²SCAN at 500 eV (PAW, Γ point, dipole correction) then relaxed it for up to 12 steps, towards 0.12 eV/Å. Atoms tagged 0 stayed where the potentials put them, and those tagged 2 moved as one body. The undoped stacks' and crystalline oxides' values were calculated beforehand in the DFT code, with the same PAW files. A threshold shift is the vacuum step of a blank, which is the same stack with a layer of HfO₂, less this stack's.", "check_against_measurements": "This method missed its check: for six elements, differences between mean shifts were 0.32 V off, where 0.25 was allowed and predicting no change gives 0.44. That supports a large change's direction, and not its size. The other quantities are unchecked. No measured shift was compared for Ga. No measured shift was compared for Li.", "limits": "There is no silicon channel, gate metal or fixed charge, and the layer was put at the interface by hand. The potentials have no explicit long-range electrostatics. PET-MAD's energies favour large dipoles more than r²SCAN's do, so it probably exaggerates differences between layers. The slab's free faces can set its gap. The melt's height is fixed by an assumed volume for each oxide, which the added thickness mostly repeats.", "note": "This is one small glass. Its step scatters from glass to glass by 0.6 to 1.2 V, depending on the layer, so only the mean of many is a prediction. A state's shares are as the DFT code divides it among the atoms, and another division would give other shares.", "zero_of_the_shifts": "The blank only adds HfO₂ to HfO₂, which should shift nothing, yet its vacuum step lies 0.26 ± 0.05 V from that of the stack with no layer, for an unknown cause. So the zero of these shifts is unsure by about that much, and those from the blank were mostly more negative than the measured ones.", "threshold_shift_of_all_cells_V": {"mean": -0.603, "standard_error": 0.082, "cells": 127, "mean_from_the_stack_with_no_layer": -0.336}, "r2SCAN": {"vacuum_step_hafnia_less_silica_eV": -0.229, "slab_gap_eV": 4.155, "highest_filled_state_shares": {"O": 0.95, "Si": 0.0, "Hf": 0.03, "Ga": 0.02, "Li": 0.0}, "lowest_empty_state_shares": {"O": 0.47, "Si": 0.01, "Hf": 0.42, "Ga": 0.08, "Li": 0.01}, "threshold_shift_V": -0.225, "largest_force_left_eV_per_angstrom": 0.077, "dopants": {"Ga": {"effective_coordination_number": 4.09, "oxygen_bond_angstrom": 1.869, "share_of_its_oxygens_on_Si": 0.13, "share_of_its_oxygens_on_Hf": 0.87}, "Li": {"effective_coordination_number": 3.36, "oxygen_bond_angstrom": 1.986, "share_of_its_oxygens_on_Si": 0.62, "share_of_its_oxygens_on_Hf": 0.54}}, "Si_O_Si_bridges": 43, "oxygens_on_one_Si": 10, "O_O_bonds": 0}, "structure_from_the_learned_potentials": {"cell_angstrom": [10.5, 10.5, 28.0], "elements": "O O Si Si Si O O O Si O O Si O O Si O Si O Si Si O O O O O Si O Si O O O O Si O Si Si O O Si O O O O Si O O O O O O Si O O Si O O O O O O Si O Si O Si Si O O O Si Si O O O O O O O Hf O O Hf O Hf O Hf Hf O Hf O Hf Hf O O Hf O O O Hf O O O O O O Hf O O Hf O O Hf O O Hf O Hf O Hf O Hf Hf Hf O Hf O Hf O O O Hf O O O O O O O O O Hf O O Hf Ga Li Li Ga Li Ga O O O Ga O O O O Li O", "tags": "1110001110011001101110100001111000000010001001111010111100111110101110002211112111212211122112112221222112211121111121111221221112121211221111121111111111111111", "positions_angstrom": [[3.43, 9.632, 10.022], [9.762, 0.885, 10.373], [1.581, 6.332, 11.455], [5.177, 0.056, 6.841], [10.236, 8.836, 7.227], [8.065, 0.122, 8.54], [7.73, 3.764, 13.447], [1.481, 0.111, 11.594], [5.26, 10.116, 12.578], [1.141, 4.42, 7.62], [4.697, 5.555, 5.66], [4.573, 1.679, 14.862], [10.489, 2.415, 12.371], [2.021, 5.082, 5.255], [1.091, 3.98, 6.054], [1.941, 7.932, 11.542], [7.984, 8.737, 12.125], [6.965, 6.523, 6.803], [9.112, 10.102, 9.627], [5.784, 4.591, 9.627], [1.572, 6.099, 9.804], [5.476, 10.496, 8.404], [8.613, 6.778, 9.243], [4.266, 1.364, 6.442], [8.49, 2.088, 6.811], [3.159, 6.142, 5.786], [2.283, 10.496, 5.47], [4.594, 0.244, 9.744], [5.607, 2.928, 14.982], [1.405, 2.357, 10.196], [4.413, 5.03, 10.431], [9.384, 10.019, 6.431], [2.674, 8.983, 5.984], [4.204, 9.258, 6.561], [2.622, 1.268, 6.454], [8.585, 3.684, 6.467], [8.774, 4.814, 7.648], [2.877, 6.382, 7.373], [2.58, 2.357, 9.099], [6.706, 0.15, 6.234], [2.934, 7.616, 5.102], [1.292, 8.655, 6.815], [9.183, 9.292, 13.036], [8.154, 0.487, 6.962], [1.854, 2.555, 5.875], [8.146, 9.339, 10.65], [2.972, 3.904, 8.78], [3.69, 8.474, 15.303], [6.425, 3.21, 10.052], [9.471, 7.399, 7.034], [6.279, 4.079, 14.038], [7.084, 4.106, 5.876], [8.842, 4.699, 11.101], [0.552, 1.435, 11.224], [6.5, 9.085, 12.749], [4.736, 6.712, 12.798], [10.009, 3.853, 5.621], [5.543, 4.683, 8.024], [3.75, 9.514, 12.565], [6.614, 5.847, 10.238], [8.146, 6.088, 10.652], [6.179, 5.473, 14.864], [2.58, 9.412, 11.42], [2.164, 1.002, 8.014], [4.343, 5.371, 11.993], [2.068, 5.464, 8.436], [3.089, 2.154, 14.355], [3.942, 1.736, 9.769], [5.503, 0.352, 11.117], [8.352, 6.4, 7.666], [6.032, 5.204, 6.55], [10.206, 9.215, 8.807], [9.425, 3.221, 21.253], [1.919, 10.081, 20.635], [7.565, 8.909, 19.12], [0.919, 3.906, 14.394], [0.579, 1.667, 17.171], [0.262, 4.268, 16.994], [3.362, 8.482, 21.083], [10.178, 5.012, 19.285], [10.08, 6.657, 17.166], [8.922, 8.429, 17.53], [10.004, 8.565, 22.898], [5.926, 3.56, 19.874], [1.95, 1.486, 22.56], [3.131, 1.445, 20.897], [6.154, 7.276, 18.841], [5.068, 5.653, 19.91], [0.75, 5.754, 15.553], [4.179, 3.263, 21.049], [8.736, 1.302, 21.049], [0.623, 0.059, 18.781], [0.113, 8.527, 18.738], [6.86, 4.637, 21.794], [5.979, 10.319, 19.964], [3.253, 5.363, 15.22], [9.816, 6.915, 21.012], [7.262, 7.628, 22.825], [5.987, 6.501, 21.873], [0.997, 7.581, 14.731], [9.93, 10.056, 20.758], [1.555, 3.437, 20.76], [2.031, 8.533, 22.713], [7.012, 1.84, 20.16], [0.273, 5.914, 12.234], [0.676, 6.808, 22.473], [1.773, 6.697, 20.774], [2.305, 1.568, 18.991], [4.621, 6.701, 14.783], [2.611, 3.176, 16.916], [1.942, 4.912, 22.783], [1.238, 2.115, 15.282], [2.17, 6.655, 17.137], [4.783, 1.348, 19.274], [8.795, 4.933, 17.647], [2.915, 7.99, 19.192], [8.77, 5.125, 21.014], [8.157, 7.128, 11.93], [0.99, 3.232, 18.649], [5.299, 0.715, 13.749], [1.012, 6.718, 18.803], [3.073, 5.058, 21.074], [0.562, 3.27, 22.454], [7.618, 6.729, 17.57], [8.432, 8.424, 21.42], [9.946, 1.304, 22.741], [3.585, 8.51, 17.394], [7.652, 4.474, 19.277], [4.944, 3.653, 18.056], [7.429, 10.218, 21.417], [3.601, 4.997, 17.316], [9.966, 5.095, 22.794], [9.517, 5.613, 14.604], [5.446, 8.273, 20.636], [7.47, 6.777, 20.428], [1.97, 9.687, 17.108], [3.992, 6.648, 22.135], [4.358, 10.406, 21.321], [1.078, 0.076, 14.568], [5.227, 9.17, 18.267], [9.672, 4.306, 13.017], [4.828, 6.723, 17.129], [2.43, 4.911, 18.983], [0.738, 10.154, 22.347], [9.677, 10.223, 14.536], [2.744, 4.023, 13.758], [8.222, 3.074, 10.319], [9.145, 1.613, 16.858], [5.361, 2.417, 11.268], [1.86, 9.076, 15.25], [2.704, 5.341, 12.181], [5.092, 4.123, 12.786], [4.405, 0.966, 16.306], [3.913, 1.97, 17.762], [9.0, 8.923, 15.638], [9.54, 1.489, 15.036], [9.245, 0.005, 17.763], [8.258, 3.141, 17.045], [9.648, 7.5, 14.043], [10.186, 1.762, 19.482]]}, "structure_after_r2SCAN": {"cell_angstrom": [10.5, 10.5, 28.0], "elements": "O O Si Si Si O O O Si O O Si O O Si O Si O Si Si O O O O O Si O Si O O O O Si O Si Si O O Si O O O O Si O O O O O O Si O O Si O O O O O O Si O Si O Si Si O O O Si Si O O O O O O O Hf O O Hf O Hf O Hf Hf O Hf O Hf Hf O O Hf O O O Hf O O O O O O Hf O O Hf O O Hf O O Hf O Hf O Hf O Hf Hf Hf O Hf O Hf O O O Hf O O O O O O O O O Hf O O Hf Ga Li Li Ga Li Ga O O O Ga O O O O Li O", "tags": "1110001110011001101110100001111000000010001001111010111100111110101110002211112111212211122112112221222112211121111121111221221112121211221111121111111111111111", "positions_angstrom": [[3.445, 9.556, 9.983], [9.734, 0.815, 10.419], [1.604, 6.281, 11.458], [5.177, 0.056, 6.841], [10.236, 8.836, 7.227], [8.065, 0.122, 8.54], [7.772, 3.602, 13.312], [1.508, 0.037, 11.546], [5.31, 10.006, 12.525], [1.141, 4.42, 7.62], [4.697, 5.555, 5.66], [4.651, 1.546, 14.784], [10.539, 2.299, 12.39], [2.021, 5.082, 5.255], [1.091, 3.98, 6.054], [1.958, 7.877, 11.548], [8.022, 8.636, 12.083], [6.965, 6.523, 6.803], [9.089, 10.062, 9.629], [5.798, 4.526, 9.613], [1.575, 6.081, 9.804], [5.476, 10.496, 8.404], [8.614, 6.746, 9.244], [4.266, 1.364, 6.442], [8.49, 2.088, 6.811], [3.159, 6.142, 5.786], [2.283, 10.496, 5.47], [4.586, 0.197, 9.74], [5.657, 2.821, 14.888], [1.367, 2.303, 10.176], [4.426, 5.004, 10.375], [9.384, 10.019, 6.431], [2.674, 8.983, 5.984], [4.204, 9.258, 6.561], [2.622, 1.268, 6.454], [8.585, 3.684, 6.467], [8.774, 4.814, 7.648], [2.877, 6.382, 7.373], [2.567, 2.327, 9.111], [6.706, 0.15, 6.234], [2.934, 7.616, 5.102], [1.292, 8.655, 6.815], [9.234, 9.212, 12.954], [8.154, 0.487, 6.962], [1.854, 2.555, 5.875], [8.124, 9.245, 10.603], [2.953, 3.87, 8.788], [3.794, 8.32, 15.224], [6.392, 3.116, 10.01], [9.471, 7.399, 7.034], [6.336, 3.95, 13.927], [7.084, 4.106, 5.876], [8.915, 4.605, 11.053], [0.563, 1.348, 11.21], [6.53, 8.955, 12.698], [4.803, 6.627, 12.736], [10.009, 3.853, 5.621], [5.543, 4.683, 8.024], [3.785, 9.443, 12.527], [6.664, 5.728, 10.267], [8.2, 5.992, 10.638], [6.305, 5.343, 14.745], [2.609, 9.344, 11.391], [2.164, 1.002, 8.014], [4.371, 5.305, 11.941], [2.068, 5.464, 8.436], [3.168, 1.993, 14.258], [3.908, 1.68, 9.811], [5.53, 0.271, 11.081], [8.352, 6.4, 7.666], [6.032, 5.204, 6.55], [10.206, 9.215, 8.807], [9.575, 3.008, 21.15], [2.069, 9.868, 20.531], [7.705, 8.7, 19.01], [1.039, 3.799, 14.292], [0.716, 1.462, 17.084], [0.379, 4.04, 16.869], [3.512, 8.269, 20.98], [10.311, 4.791, 19.172], [10.216, 6.445, 17.086], [9.065, 8.218, 17.428], [10.154, 8.352, 22.794], [6.081, 3.345, 19.777], [2.1, 1.273, 22.456], [3.281, 1.232, 20.793], [6.293, 7.06, 18.743], [5.216, 5.45, 19.816], [0.875, 5.594, 15.47], [4.329, 3.05, 20.946], [8.886, 1.089, 20.945], [0.771, -0.161, 18.686], [0.249, 8.312, 18.647], [7.01, 4.424, 21.69], [6.129, 10.104, 19.866], [3.401, 5.192, 15.115], [9.966, 6.702, 20.909], [7.412, 7.415, 22.721], [6.137, 6.288, 21.769], [1.109, 7.422, 14.65], [10.08, 9.843, 20.654], [1.705, 3.224, 20.656], [2.181, 8.32, 22.61], [7.159, 1.633, 20.065], [0.296, 5.845, 12.225], [0.826, 6.595, 22.37], [1.923, 6.484, 20.671], [2.463, 1.381, 18.882], [4.738, 6.563, 14.723], [2.73, 2.991, 16.794], [2.092, 4.699, 22.679], [1.328, 2.0, 15.204], [2.289, 6.439, 17.035], [4.937, 1.137, 19.17], [8.915, 4.721, 17.528], [3.063, 7.772, 19.09], [8.92, 4.912, 20.911], [8.218, 7.028, 11.914], [1.118, 3.033, 18.551], [5.403, 0.598, 13.688], [1.147, 6.503, 18.716], [3.223, 4.845, 20.97], [0.712, 3.057, 22.35], [7.75, 6.524, 17.463], [8.582, 8.211, 21.316], [10.096, 1.092, 22.638], [3.722, 8.323, 17.312], [7.784, 4.277, 19.166], [5.067, 3.458, 17.968], [7.579, 10.005, 21.314], [3.727, 4.793, 17.21], [10.116, 4.882, 22.691], [9.584, 5.439, 14.586], [5.596, 8.06, 20.532], [7.619, 6.572, 20.324], [2.089, 9.487, 17.045], [4.142, 6.435, 22.031], [4.508, 10.192, 21.218], [1.193, -0.08, 14.507], [5.369, 8.966, 18.166], [9.737, 4.192, 12.983], [4.948, 6.533, 17.028], [2.568, 4.708, 18.879], [0.888, 9.942, 22.244], [9.8, 10.076, 14.464], [2.868, 3.876, 13.689], [8.153, 2.948, 10.464], [9.287, 1.408, 16.798], [5.295, 2.37, 11.247], [1.97, 8.92, 15.179], [2.736, 5.282, 12.145], [5.117, 4.026, 12.7], [4.52, 0.808, 16.213], [4.042, 1.784, 17.682], [9.153, 8.728, 15.536], [9.657, 1.343, 14.966], [9.398, -0.213, 17.675], [8.376, 2.918, 16.979], [9.731, 7.335, 13.974], [10.336, 1.552, 19.383]]}, "run_times": ["melt and quench of 2 cells with the learned potential PET-MAD, 64 runs (160 atoms): 3,092 to 6,317 s each on 4 vCPUs (AMD EPYC, Intel Xeon).", "r²SCAN relaxation, 128 runs (160 atoms): 94 to 675 s each on 16 vCPUs (AMD EPYC, Intel Xeon).", "HSE06 single point, 4 runs (160 atoms): 408 to 799 s each on 16 vCPUs (AMD EPYC, Intel Xeon)."]}